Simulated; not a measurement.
{"formula": "Rb2CrNpS4", "space_group": "P2/m", "property": "band gap", "method": {"name": "HSE06, without phonons or spin–orbit coupling", "program": "dft", "known_error": "We have no test on such magnets, and in our tests on four magnetic dioxides of actinides HSE06 missed the measured gap by 0.3 eV on average."}, "notes": ["The least direct gap is taken within one spin.", "HSE06's band edges were sought on its k-mesh, at points where the ground state's bands lie at or near their edges, and where its own levels pointed to a narrower gap. So a place that symmetry doesn't fix is usually taken from those bands, and is only rough.", "HSE06 can open a false gap in a magnetic chalcogenide, pnictide or intermetallic compound of V, Cr, Fe, Co or Ni that is really a metal, or make a real gap far too wide: in one of our tests three times the measured one.", "HSE06 with spin–orbit coupling isn't set up here for magnets.", "Spin–orbit coupling, which is left out, splits a partly filled f shell, and may change this gap markedly.", "Coordinates of k are in the reciprocal axes of the conventional cell.", "The remaining notes are on the crystal's structure and ground state.", "A partly filled 5f shell has several states in r²SCAN, and a calculation can end in one that is up to 0.1 eV per atom above the lowest, with another gap and another ranking of the magnetic orders.", "The ground state's moments on neptunium are the spins alone, without the orbital moments that spin–orbit coupling brings. The real moments on neptunium, and their order, may be quite different, or they may vanish.", "r²SCAN puts the filled 5f levels of neptunium too high and the empty ones too low, which can close a gap, and then makes its magnetic order unreliable.", "The ground state's two gaps alone don't show whether spin–orbit coupling has inverted the bands.", "Without a U, r²SCAN+rVV10 can turn an insulating sulfide or selenide with moments into a metal, as r²SCAN did GaV₄S₈ in our tests, though most such metals had no gap in HSE06 either.", "r²SCAN+rVV10 can give a metal moments that are too large, or that the real one lacks, and can choose the wrong order."], "caution": "Some of these results are doubtful; see the notes after them.", "values": {"band_gap_eV": 0.42, "gap_type": "indirect", "valence_top_at": "Γ", "conduction_bottom_at": "near k = (0.2, 0.27, 0.28)", "least_direct_gap_eV": 0.68, "least_direct_gap_at": "zone-boundary point k = (0.5, 0, −0.5)", "band_gap_with_spin_orbit_eV": null}, "structure": {"cell": {"a": 6.723, "b": 3.929, "c": 7.918, "beta": 106.97}, "sites": [["Rb", "1a", 0, 0, 0], ["Rb", "1e", 0.5, 0.5, 0], ["Cr", "1f", 0, 0.5, 0.5], ["Np", "1g", 0.5, 0, 0.5], ["S", "2m", 0.2031, 0, 0.6806], ["S", "2n", 0.2443, 0.5, 0.3105]], "relaxed_in": "r²SCAN+rVV10", "starting_structure": "a calculated one from the Alexandria database"}, "ground_state": {"method": "r²SCAN+rVV10", "program": "dft", "energy_above_hull_meV_per_atom": 78, "band_gap_eV": 0.0, "band_gap_with_spin_orbit_eV": 0.17, "magnetic_order": "ferromagnetic", "kind_of_order_is_decided_in_this_method": false}, "notes_on_the_results": {"notes": ["Both edges belong to the majority spin.", "HSE06's state is the lower of two that were found with the d or f orbitals filled differently, by 2 meV per atom.", "The remaining notes are on the crystal's structure and ground state.", "The magnetic order is undecided, since the lowest states are too close to rank with confidence."]}, "run_times": {"this_property": ["HSE06 single point with band energies, 3 runs (8 atoms, 72 k-points, spin-polarised): from 3.5 min to 10 min (both of those: bands at 11 k-points) on 16 vCPUs (AMD EPYC), summing to 17 min.", "PBEsol+U single point, with its SCF unconverged (8 atoms, 12 k-points, spin-polarised): 13 s on 4 vCPUs (AMD EPYC).", "PBEsol+U single point, 6 runs (8 atoms, 12 k-points, spin-polarised): 4 to 33 s each on 4 vCPUs (AMD EPYC), summing to 56 s.", "PBEsol+U search for the lowest filling of the orbitals (8 atoms, 12 k-points, spin-polarised, light settings): 23 s on 4 vCPUs (AMD EPYC).", "Together these used 4.7 vCPU-hours."]}}